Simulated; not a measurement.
{"formula": "LiAgPd2F6", "space_group": "R3", "property": "effective masses", "method": {"name": "r²SCAN without spin–orbit coupling or phonons, as the bare bands' conductivity masses, averaged over each edge's carriers at 300 K", "program": "The DFT code and BoltzTraP2 26.3.1"}, "notes": ["A carrier's mass is the harmonic mean over directions.", "The distance to the next band is the least at one k-point, among the states within 0.1 eV of the edge.", "A density-of-states mass is that of one band with both spins which would hold as many carriers.", "The moments are held in their order, which a real crystal may have lost at 300 K. Another order, even of nearly the same energy, can halve or double a heavy mass.", "Coordinates of k are in the reciprocal axes of the conventional cell.", "The remaining notes are on the crystal's structure and ground state.", "r²SCAN can choose the wrong magnetic order, or give one to a crystal that really has none."], "caution": "Some of these results are doubtful; see the notes after them.", "structure": {"cell": {"a": 5.574, "c": 14.726}, "sites": [["Li", "3a", 0, 0, 0], ["Ag", "3a", 0, 0, 0.4807], ["Pd", "3a", 0, 0, 0.2035], ["Pd", "3a", 0, 0, 0.6931], ["F", "9b", 0.0023, 0.3387, 0.9491], ["F", "9b", 0.0758, 0.7177, 0.7706]], "relaxed_in": "r²SCAN", "starting_structure": "a calculated one from the Alexandria database"}, "values": {"electron_mass_mₑ": 4.0, "electron_masses_by_direction_mₑ": {"in the ab plane": 4.9, "along c": 3.0}, "electron_density_of_states_mass_mₑ": 6.2, "effective_density_of_conduction_states_at_300_K_per_cm3": 3.8e+20, "conduction_bottom_at": "zone-boundary point k = (0, 0.5, 1)", "distance_to_the_next_conduction_band_of_its_spin_eV": 0.2, "distance_to_the_conduction_bottom_of_the_other_spin_eV": 0.06, "hole_mass_mₑ": 17, "hole_masses_by_direction_mₑ": {"in the ab plane": 15, "along c": 22}, "hole_density_of_states_mass_mₑ": 24, "effective_density_of_valence_states_at_300_K_per_cm3": 3e+21, "valence_top_at": "near k = (0, 0, 1.23)", "distance_to_the_next_valence_band_of_its_spin_eV": 0.0, "distance_to_the_valence_top_of_the_other_spin_eV": 0.06}, "ground_state": {"method": "r²SCAN", "program": "dft", "energy_above_hull_meV_per_atom": 41, "magnetic_order": "ferrimagnetic"}, "notes_on_the_results": {"notes": ["The gap of these bands, 1.92 eV, is well under HSE06's, 3.65, so their edges may be other states than the real ones, or have other shapes.", "The remaining notes are on the crystal's structure and ground state.", "Its opposed Pd moments are equal, as in an antiferromagnet, and it counts as ferrimagnetic only because no symmetry relates their sites.", "Without a U, the gap in r²SCAN of a compound with moments on an open d shell can be several times too narrow."], "on_the_method": {"known_error": "We have no test on magnets or on bands as narrow as its electrons' and holes', whose masses depend strongly on the functional, and whose real carriers often hop as small polarons."}}, "run_times": {"this_property": ["r²SCAN single point with band energies, 6 runs (10 atoms, 7×7×7 k-mesh, spin-polarised): from 9 s (bands at 1 k-point) to 43 s (bands at 320 k-points) on 16 vCPUs (Intel Xeon), summing to 2.8 min.", "BoltzTraP2, band interpolation and Boltzmann transport (10 atoms, 13 bands, 429 irreducible k-points): 13 s on 4 vCPUs (Intel Xeon).", "Together these used 45 vCPU-minutes."]}}